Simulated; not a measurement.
{"material": "amorphous Al₅₁Hf₂₉Ti₂₀ oxide", "family": "amorphous high-κ oxides", "design": {"base": "Al", "second": "Hf", "second_percent": 29, "third": "Ti", "third_percent": 20, "fourth": null, "fourth_percent": 0, "nitrogen": 0}, "nominal_atomic_percent": {"Al": 18.58, "Hf": 10.56, "O": 63.57, "Ti": 7.29}, "method": "One cell of this glass, which learned potentials quenched from the melt and DFT then relaxed. One cell's values scatter about the glass's. Springs kept the hot anions from pairing. So fast a quench leaves more disorder than a real glass has, and the composition may really crystallise or unmix. VASP then calculated the cells in r²SCAN+rVV10 at one k-point, without spin. A cell counts as relaxed if no force is over 0.15 eV/Å. A learned potential proposes how the ions follow a strain or a field, and directions in which it slides are pinned. That can leave one cell's modulus a fifth too high. The moduli are Voigt's averages, an upper bound. Neighbours are counted within 1.32 times the cation's usual distance to its three nearest anions, and their means are over the cations. The mean bond length averages each kind of bond's median. The formation energy is from the elements' crystals and molecules, whose runs had their own cutoff and k-meshes, with no correction. The electrons' responses are plain r²SCAN's. The spectrum is of independent electrons on a finer mesh, with the empty bands raised by HSE06's shift. Tauc's line is fitted where α is 30,000 to 200,000 per cm, and no gap is given where it ends well below the cells' lowest transitions. The index is at 633 nm, from ε∞ in a finite field, with that spectrum's dispersion.", "check_against_measurements": {"summary": "Against measurements on dense films and bulk glasses of oxides and oxynitrides, this method's mean error, and its root-mean-square error in a change, were: density 1% low and 5% (45 cases); Young's modulus 18% low and 21% (29 cases); index 1% high and 3% (34 cases); dielectric constant κ 3% low and 37% (76 cases); Tauc gap 13% low and 23% (31 cases, and 1 with no value). Over amorphous materials of all sorts, they were 1% high and 2% for 50 bond lengths, and 1% high and 13% for 53 coordination numbers. No formation energy or thermal conductivity was compared.", "properties": {"density": {"bar": "met", "least_change_taken_as_resolved": "12%"}, "Young's modulus": {"bar": "missed, with an error in a change of 21% (23% among films), against a bar of 11% and 64% for predicting no change", "least_change_taken_as_resolved": "26%"}, "refractive index": {"bar": "missed, with an error in a change of 4.1% among films, against a bar of 3.5% and 19% for predicting no change", "least_change_taken_as_resolved": "7%"}, "dielectric constant κ": {"bar": "missed, with an error in a change of 37% (45% among films), against a bar of 15% and 90% for predicting no change", "least_change_taken_as_resolved": "57%"}, "Tauc gap": {"bar": "missed, with an error in a change of 23%, against a bar of 9% and 39% for predicting no change", "least_change_taken_as_resolved": "26%"}, "mean bond length": {"bar": "missed, with an error in a change of 2.7% among films, against a bar of 2% and 22% for predicting no change", "least_change_taken_as_resolved": "4%"}, "mean coordination number": {"bar": "missed, with an error in a change of 13% (15% among films), against a bar of 10% and 69% for predicting no change", "least_change_taken_as_resolved": "17%"}}}, "atoms_in_the_cell": {"Al": 18, "Hf": 10, "O": 61, "Ti": 7}, "density_g_per_cm3": 5.305, "youngs_modulus_gpa": 137.53, "mean_coordination": 5.2, "mean_bond_length_angstrom": 1.931, "formation_energy_ev_per_atom": -3.386, "bulk_modulus_gpa": 120.536, "shear_modulus_gpa": 52.499, "failures": [], "structure_from_the_learned_potential": {"cubic_cell_side_angstrom": 10.396, "positions_angstrom": {"Al": [[9.112, 1.535, 1.717], [5.996, 8.349, 7.611], [7.07, 6.041, 1.163], [2.436, 5.493, 0.12], [3.111, 9.936, 7.085], [3.506, 4.983, 7.769], [5.211, 2.369, 7.982], [4.033, 1.655, 5.549], [1.936, 4.221, 5.235], [6.676, 8.516, 4.559], [9.998, 2.613, 6.253], [2.292, 7.143, 5.704], [6.847, 1.981, 5.294], [1.179, 3.698, 2.166], [9.353, 8.875, 2.59], [3.727, 9.198, 3.929], [0.362, 6.12, 3.271], [5.16, 6.847, 9.739]], "Hf": [[3.429, 2.161, 0.735], [9.321, 7.11, 5.801], [9.134, 10.384, 5.234], [10.14, 6.869, 0.479], [6.896, 4.987, 7.975], [1.482, 1.061, 3.735], [0.467, 8.776, 8.264], [5.186, 10.094, 9.907], [8.54, 1.886, 8.856], [2.679, 8.741, 1.104]], "O": [[5.454, 9.635, 4.003], [0.346, 1.27, 5.453], [8.963, 4.531, 8.353], [5.36, 6.465, 1.195], [9.073, 2.348, 0.2], [3.429, 1.605, 7.327], [5.496, 6.676, 7.86], [2.693, 6.59, 1.516], [1.764, 1.801, 10.015], [5.631, 1.603, 6.459], [8.409, 1.874, 6.281], [0.1, 6.614, 7.369], [9.479, 10.289, 8.893], [0.304, 4.182, 6.033], [6.896, 2.983, 8.409], [1.161, 8.296, 10.183], [4.51, 4.732, 3.229], [7.569, 1.852, 2.487], [7.403, 0.497, 4.448], [9.203, 7.877, 9.312], [8.981, 10.044, 1.259], [0.753, 7.02, 4.829], [10.138, 10.239, 3.51], [4.717, 9.573, 7.786], [0.073, 5.195, 1.697], [6.216, 10.058, 1.294], [3.232, 0.004, 5.287], [4.706, 1.714, 9.527], [4.966, 4.092, 7.513], [7.748, 5.804, 6.218], [0.281, 7.724, 2.28], [7.079, 8.542, 6.272], [1.641, 0.029, 8.01], [2.5, 2.201, 2.51], [10.393, 2.403, 7.951], [3.514, 0.128, 0.7], [8.288, 7.324, 1.322], [5.244, 2.345, 1.674], [9.807, 8.972, 6.476], [6.54, 8.444, 9.369], [6.805, 5.681, 9.832], [8.455, 8.516, 4.124], [2.431, 3.972, 0.883], [2.259, 8.301, 7.009], [2.615, 2.632, 5.055], [6.231, 6.863, 3.983], [2.099, 3.903, 8.12], [4.239, 8.378, 2.355], [1.502, 4.744, 3.624], [7.135, 4.801, 2.428], [2.766, 5.499, 6.21], [0.882, 5.651, 9.649], [6.872, 3.695, 4.716], [5.227, 1.932, 4.096], [3.72, 5.72, 9.374], [2.302, 9.787, 2.958], [7.14, 0.438, 9.325], [4.089, 8.3, 10.077], [9.105, 5.909, 4.041], [0.073, 2.297, 2.61], [3.484, 7.519, 4.491]], "Ti": [[6.184, 0.705, 2.751], [7.374, 5.432, 4.283], [8.207, 9.384, 9.971], [1.802, 1.94, 8.32], [5.748, 3.505, 2.976], [0.273, 4.86, 8.017], [4.243, 6.599, 2.696]]}}, "structure_relaxed_by_dft": {"cubic_cell_side_angstrom": 10.388, "positions_angstrom": {"Al": [[9.107, 1.53, 1.723], [5.986, 8.345, 7.603], [7.059, 6.054, 1.169], [2.437, 5.489, 0.129], [3.104, 9.947, 7.082], [3.512, 4.991, 7.763], [5.213, 2.365, 7.973], [4.037, 1.656, 5.539], [1.94, 4.221, 5.235], [6.677, 8.517, 4.558], [9.989, 2.616, 6.252], [2.295, 7.144, 5.698], [6.847, 1.973, 5.279], [1.175, 3.686, 2.166], [9.34, 8.866, 2.587], [3.728, 9.192, 3.915], [0.364, 6.111, 3.267], [5.159, 6.849, 9.734]], "Hf": [[3.426, 2.159, 0.737], [9.32, 7.092, 5.795], [9.132, 10.375, 5.24], [10.125, 6.863, 0.48], [6.886, 4.982, 7.97], [1.485, 1.048, 3.749], [0.464, 8.769, 8.256], [5.167, 10.084, 9.899], [8.532, 1.868, 8.848], [2.666, 8.734, 1.11]], "O": [[5.453, 9.626, 3.985], [0.35, 1.266, 5.468], [8.954, 4.548, 8.343], [5.351, 6.47, 1.192], [9.066, 2.336, 0.199], [3.428, 1.585, 7.319], [5.49, 6.668, 7.852], [2.687, 6.582, 1.525], [1.76, 1.805, 10.0], [5.63, 1.608, 6.447], [8.402, 1.87, 6.274], [0.116, 6.611, 7.366], [9.464, 10.281, 8.89], [0.312, 4.182, 6.036], [6.898, 2.976, 8.396], [1.153, 8.279, 10.173], [4.505, 4.738, 3.228], [7.563, 1.86, 2.492], [7.397, 0.487, 4.443], [9.184, 7.87, 9.305], [8.982, 10.046, 1.26], [0.759, 7.013, 4.822], [10.138, 10.224, 3.515], [4.709, 9.568, 7.783], [0.076, 5.189, 1.692], [6.221, 10.055, 1.282], [3.234, 0.005, 5.274], [4.708, 1.714, 9.521], [4.963, 4.087, 7.51], [7.745, 5.791, 6.208], [0.28, 7.717, 2.281], [7.073, 8.534, 6.27], [1.629, 0.033, 8.005], [2.495, 2.177, 2.504], [10.375, 2.411, 7.952], [3.511, 0.13, 0.705], [8.275, 7.342, 1.337], [5.244, 2.348, 1.663], [9.786, 8.955, 6.482], [6.516, 8.423, 9.37], [6.806, 5.672, 9.833], [8.454, 8.51, 4.127], [2.424, 3.964, 0.883], [2.252, 8.306, 6.999], [2.621, 2.635, 5.054], [6.231, 6.865, 3.974], [2.111, 3.902, 8.109], [4.238, 8.374, 2.345], [1.5, 4.733, 3.622], [7.131, 4.798, 2.419], [2.77, 5.503, 6.205], [0.888, 5.651, 9.646], [6.858, 3.678, 4.693], [5.22, 1.918, 4.08], [3.72, 5.717, 9.374], [2.302, 9.776, 2.954], [7.125, 0.415, 9.284], [4.074, 8.291, 10.073], [9.096, 5.904, 4.033], [0.071, 2.294, 2.62], [3.49, 7.517, 4.487]], "Ti": [[6.184, 0.703, 2.747], [7.363, 5.425, 4.278], [8.188, 9.372, 9.966], [1.793, 1.94, 8.302], [5.747, 3.507, 2.962], [0.281, 4.864, 8.022], [4.237, 6.597, 2.7]]}}, "run_times": ["melt and quench on the learned potential PET-MAD-S 1.6 (with VASP's single points, to correct its pressure), 6 runs (96 to 99 atoms): 5,063 to 6,967 s each on 4 vCPUs (AMD EPYC).", "r²SCAN+rVV10 relaxation in VASP, 6 runs (96 to 99 atoms): 294 to 1,549 s each on 16 vCPUs (AMD EPYC, Intel Xeon).", "r²SCAN response to a field in VASP, 4 runs (96 to 99 atoms): 639 to 1,343 s each on 16 vCPUs (AMD EPYC, Intel Xeon).", "r²SCAN+rVV10 force constants in VASP, 4 runs (96 to 99 atoms): 699 to 1,108 s each on 16 vCPUs (AMD EPYC, Intel Xeon).", "r²SCAN+rVV10 elastic constants in VASP, 6 runs (96 to 99 atoms): 938 to 1,417 s each on 16 vCPUs (AMD EPYC, Intel Xeon).", "HSE06 levels in VASP, 4 runs (96 to 99 atoms): 144 to 185 s each on 16 vCPUs (AMD EPYC, Intel Xeon).", "r²SCAN optical spectrum in VASP, 4 runs (96 to 99 atoms): 514 to 1,039 s each on 16 vCPUs (AMD EPYC, Intel Xeon)."]}